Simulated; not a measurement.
{"formula": "AgVTeO6", "space_group": "P-31c", "property": "refractive index and optical absorption", "method": {"name": "r²SCAN by independent particles, moved to HSE06's gap, without excitons, local fields, phonons or spin–orbit coupling", "program": "dft", "known_error": "In our tests on 54 crystals with direct gaps over 1.2 eV, it missed the refractive index measured below the gap by 3% on average, while Abbe numbers were about a quarter too high, and absorption near the edge was often only half the measured."}, "notes": ["The onsets share the error of HSE06's gap. In our tests on nine compounds of Cu with an early transition metal, HSE06 was usually too wide, by 0.3 eV on average, and in two such oxides of Ag it was within 0.25.", "The remaining notes are on the crystal's structure and ground state.", "r²SCAN puts Cu's and Ag's filled d levels too high, so such a compound's gap is typically 0.8 to 1.5 eV too narrow, and can close."], "caution": "Some of these results are doubtful; see the notes after them.", "values": {"refractive_index_at_long_wavelengths": 2.6, "electronic_permittivity": 6.76, "refractive_index_at_589_nm": 3.4, "refractive_index_at_589_nm_by_polarisation": {"across c": 3.32, "along c": 3.57}, "birefringence_at_long_wavelengths": 0.138, "birefringence_at_589_nm": 0.253, "abbe_number": null, "onset_of_direct_absorption_at_1_per_μm_eV": 1.38, "onset_above_band_gap_eV": 0.28, "onset_of_direct_absorption_at_10_per_μm_eV": 2.06, "direct_absorption_at_589_nm_per_μm": 14, "efficiency_of_an_ideal_solar_cell_0.5_μm_thick_by_direct_absorption_percent": 24.2}, "structure": {"cell": {"a": 5.098, "c": 10.062}, "sites": [["Ag", "2b", 0, 0, 0], ["V", "2c", "1/3", "2/3", 0.25], ["Te", "2d", "2/3", "1/3", 0.25], ["O", "12i", 0.0067, 0.3863, 0.1445]], "relaxed_in": "r²SCAN", "starting_structure": "a calculated one from the Alexandria database"}, "ground_state": {"method": "r²SCAN", "program": "dft", "energy_above_hull_meV_per_atom": 36, "magnetic_order": "none"}, "notes_on_the_results": {"notes": ["Every transition is moved up by 0.95 eV, which makes the least direct gap 1.37 eV, as in HSE06. The band gap in HSE06 is 1.10 eV, and without phonons nothing is absorbed between the two.", "The transition across r²SCAN's least direct gap, at Γ, is weak: its Kane energy 2|p|²/m is 0.12 eV, as a mean over polarisations (0.18 across c and 0.00 along c). That is summed over the 2 transitions within about 0.03 eV of the lowest. The first transition at that point whose mean Kane energy is 1 eV or more lies 2.68 eV higher.", "Some polarisation reaches 1 per μm at 1.37 eV, and at 1.64 eV all of them do, a spread of 0.27 eV. By axis, it is first reached at 1.37 eV across c and 1.64 eV along c.", "Up to 8 eV, the mean ε₂, smoothed, has peaks of 7.0 at 2.3 eV, 7.1 at 4.4 eV and 4.9 at 7.4 eV.", "Light of 589 nm lies above the direct gap, so the index there is the real part of a complex one, which we haven't tested and which can change fast with the wavelength. The mean index doesn't rise from 656 nm to 486, where it is 3.02 and 2.54, so it has no Abbe number.", "Sunlight (AM1.5G) offers 44.2 mA/cm² above the band gap of 1.10 eV, of which a film 500 nm thick on a mirror, with no reflection at its front, absorbs 32.7 by direct transitions. With only the radiative loss of a perfect absorber with that gap, a film's efficiency would be 24.2%. That is as uncertain as the absorption near the edge.", "The shift exceeds the gap that it corrects, so the strength of the absorption near the edge is uncertain. If p, d or f levels of Te form a band edge, spin–orbit coupling mixes them, which can brighten a weak or forbidden transition, though not one that parity forbids, and can shrink the spread between polarisations."]}, "run_times": {"this_property": ["HSE06 single point with band energies (18 atoms, 75 k-points, bands at 3 k-points): 26 s on 16 vCPUs (Intel Xeon 6975P-C).", "r²SCAN single point with independent-particle optics, 2 runs (18 atoms, 196 k-points): 40 s (1 k-point for the optics, 31 empty bands) and 37 min (61 empty bands) on 4 vCPUs (Intel Xeon).", "Together these used 2.6 vCPU-hours."]}}